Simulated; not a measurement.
{"formula": "CdSb2", "space_group": "I4_122", "property": "lattice thermal conductivity", "of": {"temperature_K": 300}, "method": {"name": "the phonons' Boltzmann equation with three-phonon, four-phonon and isotope scattering, and wave-like tunnelling between branches, on forces from r²SCAN+rVV10", "program": "The DFT code, phono3py 4.13 and FourPhonon 1.3, with our own scripts for the force constants", "known_error": "In our test of r²SCAN near 300 K on 44 crystals that are bonded in three dimensions, it lay typically 13% above single crystals' measured values and 50% above polycrystals', and one in ten was off by a factor of 2."}, "notes": ["The conductivity is a mean over directions, for the perfect lattice as it is at 0 K, whether or not that survives to this temperature.", "The force constants were fitted to the forces in 156 randomly displaced supercells, without the long-range forces of Born charges, for which the crystal's gap in r²SCAN+rVV10 is too narrow.", "The strongest bonds set the cubic forces' share, which says little of a loosely held atom.", "The carriers' medians are weighted by the heat that each mode carries, and that of the free path needn't be the product of the other two. These medians follow whichever modes still carry the heat, so more scattering can raise them.", "Branches are counted from the lowest at each wavevector.", "The phonons' mesh has 2,106 wavevectors, and a listed mode's share of the heat is that of all its equivalent wavevectors together. The modes nearest Γ also stand for the longer waves that the mesh misses, so their shares, and those of the lowest frequencies, depend on the mesh.", "Tunnelling between branches is in the conductivity, and is left out of the shares of the heat and of the medians.", "The grains' walls are taken to scatter every phonon. The values by axis within one grain have the bulk crystal's tunnelling.", "Wavevectors q are in the reciprocal axes of the conventional cell. After ≡ comes the shortest equivalent one.", "The values leave out spin–orbit coupling."], "caution": "The crystal's structure or ground state is in some doubt; see the notes after the results.", "values": {"conductivity_W_per_m_K": 1.7, "conductivity_by_axis_W_per_m_K": {"a": 1.4, "b": 1.4, "c": 2.5}, "isotopically_pure_conductivity_W_per_m_K": 1.8, "conductivity_in_100_nm_grains_W_per_m_K": 1.1, "conductivity_by_axis_within_one_100_nm_grain_W_per_m_K": {"a": 0.81, "b": 0.81, "c": 1.8}, "frequency_below_which_heat_is_carried_in_100_nm_grains_cm-1": {"50%": 36, "90%": 81}, "percent_of_heat_by_the_lowest_three_branches_in_100_nm_grains": 64, "lattice_thermal_diffusivity_mm2_per_s": 1.4, "isochoric_heat_capacity_MJ_per_m3_K": 1.28, "heat_carriers": {"median_free_path_nm": 44, "median_speed_km_per_s": 1.5, "median_lifetime_ps": 23, "percent_of_heat_capacity_that_carries_half_the_heat": 0.77}, "frequency_below_which_heat_is_carried_cm-1": {"50%": 24, "90%": 67}, "percent_of_heat_by_frequency_cm-1": {"0 to 10": 12, "10 to 20": 31, "20 to 30": 16, "30 to 40": 12, "40 to 50": 10, "50 to 60": 6, "60 to 70": 6, "70 to 80": 2, "80 to 90": 2, "over 90": 5}, "percent_of_heat_by_branch": {"1": 26, "2": 28, "3": 21, "4": 3, "5": 4, "6": 6, "7 to 18": 11}, "modes_that_carry_the_most_heat": [{"branch": 1, "at": "q = (1/9, 0, 1/13)", "equivalent_wavevectors": 8, "frequency_cm-1": 10, "speed_km_per_s": 1.6, "lifetime_ps": 220, "percent_of_heat": 4.3}, {"branch": 3, "at": "q = (1/9, 0, 0)", "equivalent_wavevectors": 4, "frequency_cm-1": 11, "speed_km_per_s": 2.5, "lifetime_ps": 150, "percent_of_heat": 4.1}, {"branch": 2, "at": "q = (1/9, 0, 0)", "equivalent_wavevectors": 4, "frequency_cm-1": 9, "speed_km_per_s": 2.1, "lifetime_ps": 160, "percent_of_heat": 2.9}, {"branch": 1, "at": "q = (1/9, 0, 0)", "equivalent_wavevectors": 4, "frequency_cm-1": 9, "speed_km_per_s": 1.9, "lifetime_ps": 160, "percent_of_heat": 2.5}, {"branch": 3, "at": "q = (1/9, 0, 1/13)", "equivalent_wavevectors": 8, "frequency_cm-1": 22, "speed_km_per_s": 3.2, "lifetime_ps": 28, "percent_of_heat": 2.4}, {"branch": 2, "at": "q = (1/9, 0, 1/13)", "equivalent_wavevectors": 8, "frequency_cm-1": 13, "speed_km_per_s": 1.9, "lifetime_ps": 75, "percent_of_heat": 2.2}, {"branch": 1, "at": "q = (2/9, 1/9, 0)", "equivalent_wavevectors": 8, "frequency_cm-1": 12, "speed_km_per_s": 2.3, "lifetime_ps": 68, "percent_of_heat": 2.1}, {"branch": 2, "at": "q = (1/9, 1/9, 1/13)", "equivalent_wavevectors": 8, "frequency_cm-1": 14, "speed_km_per_s": 1.6, "lifetime_ps": 110, "percent_of_heat": 2.1}], "heat_capacity_weighted_anharmonic_linewidth_percent_of_frequency": 3.1, "cubic_forces_at_classical_thermal_displacements_percent_of_harmonic": 20, "four_phonon_percent_of_heat_carrying_phonons_scattering": 14, "tunnelling_percent_of_conductivity": 5}, "structure": {"cell": {"a": 8.652, "c": 5.04}, "sites": [["Cd", "4a", 0, 0, 0], ["Sb", "8f", 0.4569, 0.25, 0.125]], "relaxed_in": "r²SCAN+rVV10", "starting_structure": "a calculated one from the Alexandria database"}, "ground_state": {"method": "r²SCAN+rVV10", "program": "dft", "energy_above_hull_meV_per_atom": 20, "magnetic_order": "none"}, "notes_on_the_results": {"notes": ["The conductivity would be 16% higher without four-phonon scattering, and 1% higher in the relaxation-time approximation.", "Our own correction for the longest sound waves, which phono3py's mesh samples poorly, gives 11% of the conductivity.", "Tunnelling isn't calculated again for the mean values without four-phonon scattering, with one isotope of each element and in grains, but is held at 0.09 W/(m K).", "By the fitted force constants, the lowest optical mode at Γ is 37 cm⁻¹, moving the atoms mostly perpendicular to c, with 57% of its kinetic energy on Cd and 43% on Sb; and the lowest mode of the waves that double the cell, at the zone-boundary point q = (0, 0, 1) ≡ (1, 0, 0), is 24 cm⁻¹, moving the atoms mostly perpendicular to c, with 79% of its kinetic energy on Cd and 21% on Sb. Under 40 cm⁻¹ the fit can be off by tens of cm⁻¹, and can hide a weak instability.", "A separate calculation of its harmonic spectrum, by frozen waves, found no imaginary mode at its own wavevectors.", "The remaining notes are on the crystal's structure and ground state.", "In r²SCAN+rVV10, a gap as narrow as this crystal's is often half the real one, or less."]}, "run_times": {"this_property": ["Drawing of randomly displaced supercells: 1 s on 4 vCPUs (AMD EPYC).", "r²SCAN+rVV10 single point, 160 runs: from 7 s (18 atoms, 3×3×3 k-mesh) to 63 s (30 atoms, 4×4×4 k-mesh) on 16 vCPUs (AMD EPYC), summing to 53 min.", "phono3py and FourPhonon, phonon Boltzmann transport with three-phonon scattering and randomly sampled four-phonon processes, after a fit of force constants to given forces (6 atoms, 2,106 three-phonon q-points): 3.1 min on 16 vCPUs (AMD EPYC).", "Together these used 15 vCPU-hours."]}}